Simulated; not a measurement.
{"formula": "TiSi2O6", "space_group": "Pbca", "property": "band gap", "method": {"name": "HSE06, without phonons or spin–orbit coupling, but for the values that name the coupling", "program": "dft"}, "notes": ["Coordinates of k are in the reciprocal axes of the conventional cell."], "structure": {"cell": {"a": 5.283, "b": 18.02, "c": 8.744}, "sites": [["Ti", "8c", 0.1063, 0.126, 0.1407], ["Si", "8c", 0.0595, 0.7251, 0.6655], ["Si", "8c", 0.2096, 0.0239, 0.8336], ["O", "8c", 0.0218, 0.6944, 0.4927], ["O", "8c", 0.0763, 0.6837, 0.1779], ["O", "8c", 0.0437, 0.5544, 0.747], ["O", "8c", 0.177, 0.1955, 0.7351], ["O", "8c", 0.2045, 0.5671, 0.3184], ["O", "8c", 0.2167, 0.0552, 0.0075]], "relaxed_in": "r²SCAN", "starting_structure": "a calculated one from the Materials Project"}, "values": {"band_gap_eV": 5.18, "gap_type": "indirect", "valence_top_at": "Γ", "conduction_bottom_at": "zone-boundary point k = (0, 0, 0.5)", "least_direct_gap_eV": 5.23, "least_direct_gap_at": "Γ", "band_gap_with_spin_orbit_eV": 5.18}, "ground_state": {"method": "r²SCAN", "program": "dft", "energy_above_hull_meV_per_atom": 28, "band_gap_eV": 3.84, "magnetic_order": "none"}, "notes_on_the_results": {"notes": ["Spin–orbit coupling doesn't change the gap in r²SCAN on this structure, and so is taken not to change HSE06's."], "on_the_method": {"known_error": "In our tests on 35 oxides of early transition metals to which it gave over 4 eV, HSE06's gap was always wider than the measured one, mostly an edge of absorption, by 1.0 eV on average."}}, "run_times": {"this_property": ["HSE06 single point with band energies (72 atoms, 8 k-points, bands at 4 k-points): 44 s on 32 vCPUs (AMD EPYC).", "r²SCAN+SOC single point with band energies (72 atoms, 12 k-points, with a search for the band edges over many further k-points): 52 s on 16 vCPUs (AMD EPYC).", "Together these used 37 vCPU-minutes.", "Of these, the runs added for a study of the band edges with spin–orbit coupling (methods run: r²SCAN+SOC) used 14 vCPU-minutes.", "A calculation may also rest on runs that weren't added for it."]}}